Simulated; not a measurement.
{"formula": "Fe3Ni", "space_group": "Cmmm", "property": "relaxed structure and formation energy", "method": {"name": "r²SCAN", "program": "dft", "known_error": "On magnetic metals in our tests, it missed measured formation enthalpies by 0.08 eV per atom and volumes by 2% on average. Its competing phases and elements may have used any of our builds. Put on one zero, their energies agreed within 0.13 meV per atom in nine of ten, but about one magnetic run in fifty ended in another state."}, "notes": ["A learned potential took the relaxation's first steps, and DFT finished it. No distortion of lower symmetry was looked for, except any that an order of spins or orbitals brings, so the crystal may be unstable against one.", "The hull is built from a list of measured and predicted phases of these elements, in the same method. Most of those were relaxed by a learned potential and then loosely by DFT, which in a few left the potential's cell as it was.", "In our tests the cohesive energies of 22 transition metals missed by 0.4 eV per atom on average, and a compound carries its elements' errors in proportion.", "The states at the Fermi level are averaged over about 0.1 eV.", "A label such as Fe1 counts that element's sites, in the structure's order.", "The formation energy is relative to ferromagnetic bcc Fe and ferromagnetic fcc Ni.", "The relaxed crystal is itself among the listed phases, one from the Materials Project.", "r²SCAN puts the magnetic metals Cr, Fe and Co too low in energy beside many of their compounds, so one that has been made can seem unstable, most of all where that element is among its competing phases. In our tests, the formation energies of CoSb, Co₂P, Zr₂Co, HfCo₂, FeGe, FeSi and Cr₃Si lay about 0.1 to 0.2 eV per atom above measured ones, but those of Pt's alloys with Cr or Fe (CrPt₃, FePt, FePt₃ and Fe₃Pt) lay about as far below.", "r²SCAN can give a metal moments that are too large, or that the real one lacks, and can choose the wrong order."], "caution": "Some of these results are doubtful; see the notes after them.", "structure": {"cell": {"a": 3.021, "b": 3.912, "c": 7.776}, "sites": [["Fe", "2a", 0, 0, 0], ["Fe", "4l", 0, 0.5, 0.2563], ["Ni", "2d", 0, 0, 0.5]], "relaxed_in": "r²SCAN", "before_relaxation": {"source": "a calculated one from the Materials Project", "space_group": "Cmmm", "cell": {"a": 2.904, "b": 3.969, "c": 7.981}, "sites": [["Fe", "2a", 0, 0, 0], ["Fe", "4l", 0, 0.5, 0.251], ["Ni", "2d", 0, 0, 0.5]]}}, "values": {"formation_energy_eV_per_atom": -0.028, "energy_above_hull_meV_per_atom": 38, "cohesive_energy_eV_per_atom": 4.69, "band_gap_eV": 0.0, "states_at_fermi_level_per_eV_per_atom": 0.71, "unenhanced_sommerfeld_coefficient_mJ_per_K2_per_mol_of_atoms": 1.68, "density_g_per_cm3": 8.18, "volume_Å3_per_atom": 11.49, "magnetic_order": "ferromagnetic", "kind_of_order_is_decided_in_this_method": true, "net_moment_μB_per_formula_unit": 8.85, "dimensions_of_bonding": 3, "is_polar": false, "nearest_neighbours_Å": {"Fe–Ni": 2.42, "Fe–Fe": 2.47}, "neighbours": {"Fe1": "12 Fe (4 at 2.47, 4 at 2.50 and 4 at 2.79 Å)", "Fe2": "4 Ni (2 at 2.42 and 2 at 2.72 Å) and 8 Fe (4 at 2.47, 2 at 2.50 and 2 at 2.79 Å)", "Ni": "8 Fe (4 at 2.42 and 4 at 2.72 Å) and 4 Ni at 2.47 Å"}, "lowest_mixture_of_other_formulas": [{"formula": "Fe8Ni", "space_group": "I4/mmm", "share_of_atoms": 0.643, "formation_energy_eV_per_atom": -0.044, "structure_is_from": "Alexandria"}, {"formula": "FeNi", "space_group": "P4/mmm", "share_of_atoms": 0.357, "formation_energy_eV_per_atom": -0.105, "structure_is_from": "the Materials Project"}], "energy_above_that_mixture_meV_per_atom": 38}, "notes_on_the_results": {"notes": ["Another structure of this formula, one built by analogy with a form of Fe₃Co, in space group P4/mmm, lies 13 meV per atom below the crystal. That structure has a formation energy of −0.041 eV per atom and 11.5 Å³ per atom, and is listed with 4 atoms in its primitive cell. On its own mesh of k-points, that structure's gap is zero in r²SCAN."]}, "run_times": {"relaxation_and_ground_state": ["The learned potential PET-OMat, first guess at the structure, which DFT may not use (4 atoms): 7 s on 4 vCPUs (Intel Xeon).", "r²SCAN single point (4 atoms, 243 k-points, spin-polarised): 11 s on 4 vCPUs (Intel Xeon).", "r²SCAN relaxation (4 atoms, 1,024 k-points, spin-polarised, 10 steps): 28 s on 4 vCPUs (AMD EPYC 9R45).", "r²SCAN relaxation (4 atoms, 4,840 k-points, spin-polarised, 7 steps): 6 s on one H100 GPU.", "r²SCAN single point, 17 runs: from 4 s (4 atoms, 784 k-points, light settings) to 56 s (8 atoms, 384 k-points, spin-polarised, light settings) on 4 vCPUs, summing to 6.2 min.", "r²SCAN single point (8 atoms, 392 k-points, spin-polarised, light settings): 2.5 min on 4 vCPUs (Intel Xeon Platinum 8259CL).", "r²SCAN relaxation, 3 runs (8 atoms, spin-polarised): from 20 s (392 k-points, 2 steps) to 2.4 min (384 k-points, 8 steps) on 4 vCPUs, summing to 4.6 min.", "r²SCAN relaxation (8 atoms, 1,200 k-points, spin-polarised, 8 steps): 38 s on 16 vCPUs (AMD EPYC).", "r²SCAN single point with band energies (4 atoms, 4,840 k-points, bands at 726 k-points, spin-polarised): 49 s on 4 vCPUs (AMD EPYC 9R45).", "Together these used 70 vCPU-minutes and 6 s of an H100."]}}